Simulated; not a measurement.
{"formula": "Na6CdCl8", "space_group": "Fm-3m", "property": "point defect", "of": {"defect": "Cd on Na's site"}, "method": {"name": "r²SCAN supercell at one k-point, searched from several starting structures in PBEsol, corrected for its size, and set against HSE06's band edges", "program": "VASP 6.6.1, with our DFT code for the band edges and the permittivity, and pydefect 0.10.1 for the correction"}, "notes": ["Charges from +1 to −1 were calculated, in a supercell of 60 atoms whose images lie 11.2 Å apart. There, at one mean-value k-point, away from Γ, VASP relaxed eleven defect structures with PBEsol, and then, with r²SCAN, the best at each charge that the defect held. A relaxation stops, often at its first step in the second functional, once it is predicted to gain under 4 meV more in the first or 8 meV in the second, and that gain is counted. One that runs out of steps may have up to 50 meV left. The size correction (after Kumagai and Oba) uses a static permittivity of 5.4.", "The remaining notes are on the crystal's structure and ground state.", "The gap of a halide in r²SCAN is typically 25 to 35% too narrow, by our tests."], "caution": "Some of these results are doubtful; see the notes after them.", "structure": {"cell": {"a": 11.217}, "sites": [["Na", "24d", 0, 0.25, 0.25], ["Cd", "4a", 0, 0, 0], ["Cl", "8c", 0.25, 0.25, 0.25], ["Cl", "24e", 0.2361, 0, 0]], "relaxed_in": "r²SCAN", "starting_structure": "a calculated one from the Materials Project"}, "values": {"host_band_gap_eV": 5.6, "stable_charges": [1, 0, -1], "transition_levels": [{"charges": "+1/0", "above_valence_band_eV": 4.43, "below_conduction_band_eV": 1.17}, {"charges": "0/-1", "above_valence_band_eV": 4.89, "below_conduction_band_eV": 0.71}], "formation_energy_with_fermi_level_at_valence_band_top_eV": {"+1": -3.0, "0": 1.43, "-1": 6.32}, "formation_energy_with_fermi_level_in_mid_gap_eV": -0.2, "growth_for_these_energies": {"favours_the_defect": "most", "chemical_potentials_from_elements_at_0_K_eV": {"Cd": 0.0, "Na": -2.15}, "in_equilibrium_with": ["elemental Cd", "solid CdCl₂ from the Materials Project"]}, "opposite_growth": {"chemical_potentials_from_elements_at_0_K_eV": {"Cd": -1.83, "Na": -3.0}, "in_equilibrium_with": ["Cl₂ gas at 1000 K and 1 bar", "solid NaCl from the Materials Project"], "adds_to_formation_energy_eV": 0.98}, "unpaired_electrons": {"+1": 0, "0": 1, "-1": 0}, "capture_of_a_carrier": {"charge_before": 0, "captures": "hole", "zero_phonon_line_eV": 4.43, "relaxation_energy_eV": 1.57, "mean_phonon_energy_meV": 23, "huang_rhys_factor": 67.2, "classical_barrier_to_nonradiative_capture_eV": 1.29, "emission_peak_if_radiative_eV": 2.85, "emission_width_at_300_K_eV": 0.69}}, "ground_state": {"method": "r²SCAN", "program": "our DFT code", "energy_above_hull_meV_per_atom": 0, "magnetic_order": "none"}, "notes_on_the_results": {"notes": ["Aligned by the mean electrostatic potential, HSE06's valence-band top lies 0.55 eV below r²SCAN's, and its conduction-band bottom 0.19 eV above r²SCAN's, whose gap is 4.86 eV with the supercell's settings. Unless it is said below, a deep level stays put while those edges move, so its depth changes by that edge's shift.", "At a charge of +1, it has 6 Cl at 2.69 Å, where Na had 6 Cl at 2.81 Å. At a charge of 0, with one unpaired electron and 59% of the atoms' spin on one Cd, it has 6 Cl at 2.93 Å, where Na had 6 Cl at 2.81 Å. At a charge of −1, it has 6 Cl at 3.06 to 3.16 Å and 2 Na at 3.68 Å, where Na had 6 Cl at 2.81 Å, and lies 0.3 Å off the site.", "At a charge of 0 the defect can capture a hole from the valence-band top, which frees 4.43 eV. The atoms then move, by 3.9 amu^½ Å in mass-weighted distance, and give 1.57 eV to phonons, so the emission peaks at 2.85 eV. Of that relaxation, 0.40 eV is the correction for the cell's size, mostly for the ions' polarisation beyond it. The motion and its forces are only those within the cell. By the forces that set off that motion, the phonons' mean energy is 23 meV, and so the Huang–Rhys factor is 67. That makes the band 0.45 eV wide at half its height in the cold, and 0.69 eV at 300 K. The two states' parabolas cross 1.3 eV up, which is the classical barrier to capture without light. Any error in HSE06's gap passes into these energies. Stiff modes rule the phonons' mean energy, so the Huang–Rhys factor is a lower bound. The hole is taken from its band's edge, though by this method it first traps itself in this crystal, by 0.76 eV, which would lower the zero-phonon line by as much. In our tests in GaN, this method's emission peaks were 0.15 to 0.9 eV too low.", "Cl₂ is taken as no richer than at 1000 K and 1 bar, and all else is at 0 K. With the Fermi level less than 3.00 eV above the valence-band top its energy is below zero, so it would form until it had pushed the Fermi level back.", "By this method, the last electron at a charge of −1 is bound hardly more deeply, if at all, than one that traps itself in the perfect crystal, which gains 0.87 eV with its self-interaction avoided. So it may belong or pass to the host, and that charge may not be stable. Only the nearest neighbours are listed, so longer bonds may be left out. HSE06 often makes so wide a gap too narrow, by a few tenths of an eV or, in the widest, by over 2 eV, so levels may lie further from one edge or both than is given, and one just inside the true gap may be missed. The edges' error also passes into the formation energies of charged states, and of those with a shallow or localised carrier."], "on_the_method": {"known_error": "This sort of defect wasn't checked systematically, but donors' levels deeper than 0.1 eV were 0.4 eV from measured ones on average, and anion vacancies' 0.6 eV; formation energies were 0.5 eV off for Schottky and Frenkel pairs, nearly all in halides, and a like calculation of neutral oxygen vacancies was 0.8 eV off."}}, "run_times": {"this_property": ["Our DFT code, r²SCAN single point (15 atoms, 3×3×3 k-mesh): 8 s on 4 vCPUs (AMD EPYC).", "Our DFT code, HSE06 single point (15 atoms, 16 k-points): 18 s on 16 vCPUs (AMD EPYC).", "Our DFT code, r²SCAN single point with band energies (15 atoms, 4×4×4 k-mesh, bands at 4 k-points): 8 s on 4 vCPUs (AMD EPYC).", "Our DFT code, r²SCAN DFPT Γ-point phonons, permittivity and Born charges with their ground state (15 atoms, 3×3×3 k-mesh, further k-points of its own for the field's response): 25 s on 16 vCPUs (AMD EPYC).", "pydefect, finite-size charge corrections, 12 runs: 2 to 3 s each on 4 vCPUs (AMD EPYC), summing to 35 s.", "Its runs, timed or not, include those on the perfect crystal, and any on an element, but not those behind its hull of competing phases."]}}